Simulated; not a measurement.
{"formula": "ZrO2", "space_group": "Pca2_1", "property": "a dopant's or impurity's charge states, levels and formation energy", "of": {"defect": "Pb on Zr's site"}, "series": ["Guests on Zr's site in ZrO2 (Pca2_1)", "Pb on Zr's site in different crystals"], "results": {"r²SCAN": {"method": {"name": "r²SCAN supercell at one k-point, searched from several starting structures in PBEsol, corrected for its size, and set against HSE06's band edges, with the energies of the states that are stable or nearly so from a larger supercell of 192 atoms", "program": "VASP 6.6.1 for the supercells and the alignment of the band edges, and our DFT code for the host's permittivities, gap in HSE06 and competing phases, with our own scripts for the search, the relaxations and the size correction", "known_error": "As it's run here, against 16 measured levels of s and p elements on a site (12 in Si or Ge), this method was 0.09 eV off on average, or 7% of the gap (34% at worst), where guessing mid-gap is 31% off. That passed our mark. It gave no value for 2 more. The tests of the method as it's run here weren't blind: the calculation, and our rules for which values count, were refined after results on those cases had been seen, though nothing was fitted to them. Formation energies were checked only for 8 interstitial 3d metals in Si, and were 0.43 eV (16%) from measured ones on average, and mostly too low.", "formation_energies": "They are VASP's, all lowered by 0.09 eV, which is our DFT code's difference from it on single points at a charge of 0, each with its own elements. That is because VASP's PAW files here are lighter."}, "values": {"host_band_gap_in_HSE06_eV": 5.5, "stable_charges": [0, -2], "further_charges_may_be_stable": true, "transition_levels": [{"charges": "0/-2", "above_valence_band_eV": 2.95, "below_conduction_band_eV": 2.55}], "formation_energy_with_fermi_level_at_valence_band_top_eV": {"0": 1.05, "-1": 4.13, "-2": 6.95}, "formation_energy_with_fermi_level_in_mid_gap_eV": 1.05, "growth_for_these_energies": {"favours_the_defect": "most", "chemical_potentials_from_elements_at_0_K_eV": {"Pb": -1.39, "Zr": -8.99}, "in_equilibrium_with": ["O₂ gas at 1000 K and 1 bar", "solid PbO from the Materials Project"]}, "capture_of_a_carrier": {"charge_before": -2, "captures": "hole", "zero_phonon_line_eV": 2.82, "relaxation_energy_eV": 0.82, "mean_phonon_energy_meV": 62, "huang_rhys_factor": 13.1, "classical_barrier_to_nonradiative_capture_eV": 1.22, "emission_peak_if_radiative_eV": 2.0, "emission_width_at_300_K_eV": 0.58}}, "bader_charges": {"method": "Bader's partition of r²SCAN's density in our DFT code, on VASP's structures and spins, in units of e. They are usually much smaller than formal charges.", "by_the_cell's_charge": {"+2": {"guest": 2.2, "atom_that_it_replaces": 2.69, "nearest_neighbours": [{"element": "O", "count": 6, "mean_charge": -1.28, "in_the_perfect_crystal": -1.35}]}, "0": {"guest": 2.23, "atom_that_it_replaces": 2.69, "nearest_neighbours": [{"element": "O", "count": 7, "mean_charge": -1.29, "in_the_perfect_crystal": -1.35}]}, "−2": {"guest": 1.44, "atom_that_it_replaces": 2.69, "nearest_neighbours": [{"element": "O", "count": 7, "mean_charge": -1.32, "in_the_perfect_crystal": -1.35}]}}}, "second_code": {"method": "Our DFT code repeated the stable states in r²SCAN as single points on VASP's structures and spins, with its own PAW files and its own energies of the elements. It then searched each for a lower electronic state, with the spin free and the atoms held. The structures, the band edges, any change in a larger supercell and any hydrogen-like estimate are taken from the first calculation, so those aren't checked.", "levels_above_valence_band": {"(0/−2)": {"VASP_eV": 2.95, "dft_eV": 2.97, "difference_as_percent_of_the_gap": 0.3}}, "formation_energy_from_the_elements_in_mid_gap": {"VASP_eV": 8.74, "dft_eV": 8.65, "difference_as_percent": -1.0}, "search_by_charge": {"+2": "It found no state more than 0.05 eV lower.", "0": "It found no state more than 0.05 eV lower.", "−2": "It found no state more than 0.05 eV lower."}}, "g0w0": {"method": "Our DFT code ran G₀W₀ from r²SCAN, without spin–orbit coupling, on the host's own cell, with a k-mesh of 3×3×3, and on the defect's closed shells, with the supercell's 96 sites and one k-point. A closed shell's quasiparticle gives the level with the atoms held, and our own code corrects that for the cell's size, taking its charge as a point. VASP's energy of the relaxation that follows is added where an electron leaves, and subtracted where one arrives. A level that takes several electrons at once is the mean of its steps. These levels weren't converged in the cell's size or checked against measurements, and a d or f level can depend strongly on the functional from which G₀W₀ starts.", "host's_gap_eV": 5.74, "levels": {"(0/−2)": {"r²SCAN's_level_as_percent_of_HSE06's_gap": 54, "G₀W₀'s_level_above_its_valence_band_eV": 2.86, "as_percent_of_its_gap": 50, "steps": [{"from_charge": 0, "to_charge": -1, "G₀W₀'s_level_with_the_atoms_held_eV": 4.17, "r²SCAN's_relaxation_energy_eV": 1.08, "change_in_a_larger_supercell_eV": -0.03}, {"from_charge": -2, "to_charge": -1, "G₀W₀'s_level_with_the_atoms_held_eV": 1.88, "r²SCAN's_relaxation_energy_eV": 0.82, "change_in_a_larger_supercell_eV": -0.05}]}}}}, "HSE06": {"method": {"name": "HSE06 supercell at one k-point, with the atoms relaxed from where r²SCAN left them after a search in PBEsol, and corrected for its size, with r²SCAN's changes of energy in a larger supercell of 192 atoms", "program": "Our DFT code, after the semilocal runs in VASP 6.6.1, with our own scripts for the search, the relaxations and the size correction", "known_error": "As it's run here, against 18 measured levels of s and p elements on a site (13 in Si or Ge), this method was 0.08 eV off on average, or 9% of the gap (36% at worst), and mostly too high, where guessing mid-gap is 32% off. That passed our mark. The tests of the method as it's run here weren't blind: the calculation, and our rules for which values count, were refined after results on those cases had been seen, though nothing was fitted to them."}, "values": {"host_band_gap_eV": 5.53, "stable_charges": null, "transition_levels": [{"charges": "+2/0", "above_valence_band_eV": null, "below_conduction_band_eV": null}, {"charges": "0/-2", "above_valence_band_eV": 2.94, "below_conduction_band_eV": 2.59}]}}, "DD-RSH-CAM": {"method": {"name": "DD-RSH-CAM supercell at one k-point, with the atoms relaxed from where r²SCAN left them after a search in PBEsol, and corrected for its size, with r²SCAN's changes of energy in a larger supercell of 192 atoms", "program": "Our DFT code, after the semilocal runs in VASP 6.6.1, with our own scripts for the search, the relaxations and the size correction", "known_error": "As it's run here, against 16 measured levels of s and p elements on a site (13 in Si or Ge), this method was 0.10 eV off on average, or 10% of the gap (42% at worst), and mostly too high, where guessing mid-gap is 31% off. That passed our mark. It gave no value for 2 more. The tests of the method as it's run here weren't blind: the calculation, and our rules for which values count, were refined after results on those cases had been seen, though nothing was fitted to them."}, "values": {"host_band_gap_eV": 6.48, "stable_charges": null, "transition_levels": [{"charges": "+2/0", "above_valence_band_eV": null, "below_conduction_band_eV": null}, {"charges": "0/-2", "above_valence_band_eV": 3.58, "below_conduction_band_eV": 2.9}]}}}, "agreement": "This defect has no settled list of stable charges in HSE06 or DD-RSH-CAM, so the functionals aren't compared on those, or on whether it has donor or acceptor levels. The one level that can be compared is (0/−2): r²SCAN, HSE06 and DD-RSH-CAM put it 54%, 53% and 55% of the way up their gaps, and differ by 2% of the gap. Levels that aren't settled in HSE06 and DD-RSH-CAM are left out of this comparison, and may differ more. These results aren't independent: the hybrids start from r²SCAN's structures and spins, or from each other's, and try no other charge, and r²SCAN takes HSE06's band edges.", "formation_energy_from_the_elements_in_mid_gap": {"about": "The guest comes from its element at 0 K, and any atom that it replaces returns to its own, so no compound limits their chemical potentials. The Fermi level is in the middle of HSE06's gap, and each method has its own lowest charge there. The elements have r²SCAN's structures and magnetic orders in each method, but for weak moments and moves worth under 0.05 eV, and any change that r²SCAN found in a larger supercell is added in each. Unless it's noted otherwise, the r²SCAN and rev-vdW-DF2 values are VASP's, shifted by our DFT code's difference from it on single points in r²SCAN. The HSE06 value comes from the same code and supercells as its levels, with no dispersion forces. The rev-vdW-DF2 value comes from single points in VASP on r²SCAN's structures and spins, at each charge within 0.5 eV of the lowest in r²SCAN. HSE06's and rev-vdW-DF2's formation energies haven't been checked against measurements.", "r²SCAN": {"program": "VASP, shifted towards our DFT code", "charge": 0, "energy_eV": 8.65}, "HSE06": {"no_value": "It isn't settled in this method."}, "rev-vdW-DF2": {"program": "VASP, shifted towards our DFT code", "charge": 0, "energy_eV": 8.36}, "agreement": {"on_the_sign": "they agree", "spread_eV": 0.29, "spread_as_percent_of_the_mean_size": 3}}, "explaining_quantities": {"about": "These are for the first supercell, and the charges that came out stable, except those whose energy is only an estimate. Each functional relaxes from the last one's structure, and stops once it's predicted to gain under 8 meV more (16 in r²SCAN, after its first step), so distances may be a few hundredths of an Å off its own minimum, or still the last one's. One k-point can split bonds that should be equal, by as much as 6% for a soft centre in a narrow gap, and so a splitting of that size doesn't show a real distortion. A guest's move off its site may be false too. Orbitals are Kohn–Sham ones at the supercell's one k-point, which misses the band edges, and count from that functional's own valence-band top with no correction for the cell's charge, so they aren't transition levels. The nearest atoms needn't all be bonded.", "host_band_edges_on_r²SCAN's_structure_with_the_mean_potentials_aligned": {"r²SCAN": {"valence_band_top_eV": 0.0, "conduction_band_bottom_eV": 4.39}, "HSE06": {"valence_band_top_eV": -0.73, "conduction_band_bottom_eV": 4.77}}, "host_static_permittivity_in_r²SCAN_principal_values": [21.9, 27.6, 28.1], "r²SCAN": {"moments_and_shares": "within VASP's atomic spheres", "nearest_atoms_of_the_replaced_atom_Å": {"O": [2.04, 2.13, 2.14, 2.16, 2.16, 2.26, 2.26]}, "by_charge": {"+2": {"is_settled": false, "nearest_atoms_Å": {"O": [2.06, 2.09, 2.14, 2.15, 2.27, 2.3, 3.08]}, "guest_off_its_site_Å": 0.13, "largest_move_of_a_host_atom_Å": 0.92, "the_cell's_moment_μB": 0, "highest_filled_orbital": {"eV": -0.1, "percent_on_the_guest": 0}, "lowest_empty_orbital": {"eV": 2.71, "percent_on_the_guest": 32}}, "0": {"nearest_atoms_Å": {"O": [2.08, 2.15, 2.2, 2.22, 2.23, 2.3, 2.37]}, "guest_off_its_site_Å": 0.05, "largest_move_of_a_host_atom_Å": 0.12, "the_cell's_moment_μB": 0, "highest_filled_orbital": {"eV": -0.1, "percent_on_the_guest": 0}, "lowest_empty_orbital": {"eV": 2.91, "percent_on_the_guest": 37}}, "-2": {"no_atom_moved_in_this_functional": true, "nearest_atoms_Å": {"O": [2.26, 2.36, 2.41, 2.44, 2.5, 2.51, 2.52]}, "guest_off_its_site_Å": 0.11, "largest_move_of_a_host_atom_Å": 0.36, "the_cell's_moment_μB": 0, "highest_filled_orbital": {"eV": 1.63, "percent_on_the_guest": 33}, "lowest_empty_orbital": {"eV": 4.47, "percent_on_the_guest": 0}}}}, "HSE06": {"moments_and_shares": "Hirshfeld's and Voronoi's, in our DFT code", "nearest_atoms_of_the_replaced_atom_Å": {"O": [2.04, 2.13, 2.13, 2.15, 2.16, 2.26, 2.29]}, "by_charge": {"+2": {"is_settled": false, "nearest_atoms_Å": {"O": [2.06, 2.07, 2.13, 2.13, 2.29, 2.3, 3.07]}, "guest_off_its_site_Å": 0.14, "largest_move_of_a_host_atom_Å": 0.96, "the_cell's_moment_μB": 0, "highest_filled_orbital": {"eV": -0.11, "percent_on_the_guest": 0}, "lowest_empty_orbital": {"eV": 3.96, "percent_on_the_guest": 29}}, "0": {"is_settled": false, "nearest_atoms_Å": {"O": [2.09, 2.14, 2.2, 2.2, 2.2, 2.28, 2.4]}, "guest_off_its_site_Å": 0.05, "largest_move_of_a_host_atom_Å": 0.11, "the_cell's_moment_μB": 0, "highest_filled_orbital": {"eV": -0.09, "percent_on_the_guest": 0}, "lowest_empty_orbital": {"eV": 4.05, "percent_on_the_guest": 30}}, "-2": {"is_settled": false, "nearest_atoms_Å": {"O": [2.26, 2.37, 2.43, 2.43, 2.52, 2.53, 2.55]}, "guest_off_its_site_Å": 0.12, "largest_move_of_a_host_atom_Å": 0.36, "the_cell's_moment_μB": 0, "highest_filled_orbital": {"eV": 1.84, "percent_on_the_guest": 30}, "lowest_empty_orbital": {"eV": 5.6, "percent_on_the_guest": 0}}}}, "DD-RSH-CAM": {"moments_and_shares": "Hirshfeld's and Voronoi's, in our DFT code", "nearest_atoms_of_the_replaced_atom_Å": {"O": [2.04, 2.12, 2.12, 2.13, 2.17, 2.26, 2.32]}, "by_charge": {"+2": {"is_settled": false, "nearest_atoms_Å": {"O": [2.06, 2.06, 2.11, 2.13, 2.31, 2.32, 3.02]}, "guest_off_its_site_Å": 0.15, "largest_move_of_a_host_atom_Å": 0.99, "the_cell's_moment_μB": 0, "highest_filled_orbital": {"eV": -0.1, "percent_on_the_guest": 0}, "lowest_empty_orbital": {"eV": 4.94, "percent_on_the_guest": 30}}, "0": {"is_settled": false, "nearest_atoms_Å": {"O": [2.07, 2.12, 2.17, 2.17, 2.2, 2.29, 2.46]}, "guest_off_its_site_Å": 0.05, "largest_move_of_a_host_atom_Å": 0.1, "the_cell's_moment_μB": 0, "highest_filled_orbital": {"eV": -0.1, "percent_on_the_guest": 0}, "lowest_empty_orbital": {"eV": 5.12, "percent_on_the_guest": 30}}, "-2": {"is_settled": false, "nearest_atoms_Å": {"O": [2.26, 2.38, 2.41, 2.44, 2.52, 2.53, 2.58]}, "guest_off_its_site_Å": 0.13, "largest_move_of_a_host_atom_Å": 0.36, "the_cell's_moment_μB": 0, "highest_filled_orbital": {"eV": 2.08, "percent_on_the_guest": 32}, "lowest_empty_orbital": {"eV": 6.55, "percent_on_the_guest": 0}}}}}, "structure": {"host": {"relaxed_in": "r²SCAN", "relaxed_by": "our DFT code", "cell": {"a": 5.286, "b": 5.072, "c": 5.097}, "sites": [["Zr", "4a", 0.0306, 0.2335, 0], ["O", "4a", 0.1342, 0.4323, 0.3583], ["O", "4a", 0.2294, 0.9637, 0.7512]], "starting_structure": "a calculated one from the Materials Project"}, "defect_in_r²SCAN": {"supercell_vectors_Å": [[10.572, 0.0, 0.0], [5.286, -10.144, 0.0], [5.286, 0.0, -10.195]], "the_16_nearest_atoms_from_the_guest_by_charge_Å": {"+2, not settled": [["O", -0.77, 1.73, -0.83], ["O", -1.31, -1.02, 1.27], ["O", 0.83, 1.2, 1.57], ["O", 1.23, -1.16, -1.33], ["O", -1.54, -1.02, -1.32], ["O", 1.37, -1.35, 1.25], ["O", -1.93, 1.67, 1.72], ["O", 2.78, 1.17, -0.9], ["Zr", -0.19, -2.37, 2.53], ["O", -0.73, -3.32, -0.75], ["Zr", -0.21, -2.34, -2.59], ["Zr", -2.54, -2.41, -0.04], ["O", 0.75, 1.03, -3.27], ["Zr", 2.47, 0.04, 2.5], ["Zr", 2.77, -2.34, -0.05], ["Zr", 2.54, -0.03, -2.73]], "0": [["O", -0.88, 1.73, -0.76], ["O", -1.4, -1.05, 1.25], ["O", 1.81, 0.99, -0.78], ["O", 0.56, 0.98, 1.91], ["O", 1.08, -1.44, -1.32], ["O", 1.28, -1.42, 1.27], ["O", -1.64, -1.07, -1.33], ["O", -2.1, 1.67, 1.79], ["Zr", 2.34, -0.03, 2.53], ["Zr", 2.32, -0.04, -2.6], ["O", 0.54, 0.97, -3.31], ["Zr", -0.32, -2.41, 2.53], ["Zr", -0.33, -2.4, -2.59], ["Zr", 2.66, -2.41, -0.04], ["Zr", -2.66, -2.41, -0.04], ["O", -0.87, -3.41, -0.75]], "-2": [["O", -0.87, 1.91, -0.84], ["O", -1.49, -1.21, 1.37], ["O", 1.99, 1.02, -0.9], ["O", 0.67, 0.95, 2.14], ["O", 1.39, -1.57, 1.37], ["O", 1.28, -1.62, -1.42], ["O", -1.68, -1.25, -1.41], ["O", -2.01, 1.59, 1.76], ["Zr", 2.38, -0.1, 2.55], ["O", 0.6, 0.95, -3.33], ["Zr", 2.38, -0.09, -2.6], ["Zr", -0.27, -2.45, 2.53], ["Zr", -0.27, -2.42, -2.56], ["Zr", -2.62, -2.47, -0.02], ["O", -3.41, 0.91, -0.74], ["Zr", 2.7, -2.42, -0.05]]}}}, "notes": {"on all the methods": ["Charges from +2 to −2 were calculated, in a supercell of 96 atoms whose images lie 10.6 Å apart. There, at one mean-value k-point, away from Γ, VASP relaxed 73 defect structures with PBEsol, and then, with r²SCAN, the best at each charge that the defect held. A relaxation stops, often at its first step in the second functional, once it is predicted to gain under 4 meV more in the first or 8 meV in the second (16 after its first step), and that gain is counted. One that runs out of steps may have up to 50 meV left. The size correction (after Kumagai and Oba) uses a static permittivity of 22 to 28 by axis. Of the structures in PBEsol, 24 began from random distortions, at charges of +2, 0, −1 and −2, and ten of these came to no usable end. Where PBEsol left other forms near the best there, the lowest few were relaxed in r²SCAN too. Last, two in PBEsol began from the best structure of a nearby charge. That stage, with its finds carried to nearby charges, lowered the first supercell's own state by 0.58 eV at +2.", "Spin–orbit coupling is left out, and could move a level in the 6p shell of Pb by half an eV or more, though hardly one in its 6s shell.", "An electron that might trap itself beside it wasn't sought.", "This Pb has no valence electron left to give once the defect's charge is 0, so at +2 the further holes are on the host's atoms.", "Only the nearest neighbours are listed, so longer bonds may be left out.", "Every value leaves out spin–orbit coupling, which in r²SCAN hardly changes the host's gap.", "The host was relaxed with its symmetry kept. On a coarser k-mesh that both codes took, VASP's gap with the supercell's PAW files differs from our DFT code's in HSE06 by +0.004 eV (+0.1%), and in DD-RSH-CAM by +0.013 eV (+0.2%).", "DD-RSH-CAM's share of exact exchange comes from the electronic permittivity in r²SCAN, and wasn't made self-consistent. Fitted to the screening in the random-phase approximation on r²SCAN's bands, its inverse range is 1.49 Å⁻¹.", "The search can still miss a lower structure. In 91 settled defects of a random sample, twelve further random starting structures at each charge that they held lowered the least energy at some Fermi level by over 0.1 eV in 11, in r²SCAN's first supercell. The median of those falls was 0.4 eV (17% of the gap), and the largest 1.9 eV. Counting unstable charges too, 27 of 424 states fell by over 0.1 eV. This record's values include no such further random structures.", "To scale any error here, 0.1 eV is 1.8% of this crystal's gap in HSE06. The tests and other runs of ours that the methods' notes cite mostly used earlier builds of the programs."], "on r²SCAN": ["Aligned by the mean electrostatic potential, HSE06's valence-band top lies 0.73 eV below r²SCAN's, and its conduction-band bottom 0.38 eV above r²SCAN's, whose gap is 4.39 eV with the supercell's settings. Unless it is said below, a deep level stays put while those edges move, so its depth changes by that edge's shift.", "With r²SCAN, VASP also relaxed the states that are stable or nearly so in a larger supercell, of 192 atoms whose images lie 14.4 Å apart, and corrected them likewise. That changed their energies by −0.03 eV at +2, −0.04 eV at +1, +0.02 eV at +1 with the hole trapped, −0.01 eV at 0, −0.03 eV at −1 and −0.08 eV at −2. The results include those changes, while the structures and the relaxation that follows a capture are the first cell's. Any other charge takes the change of the nearest one that was repeated without a trapped carrier. Counting from the valence-band top, the first cell alone gave (+2/0) at 0.68 eV; (0/−2) at 2.99 eV. Not all of that is settled.", "The level (0/−2) takes more than one electron at once (negative U), and there the charge −1 lies 0.13 eV higher.", "At a charge of 0, it has 7 O at 2.08 to 2.37 Å, where Zr had 7 O at 2.04 to 2.27 Å. At a charge of +2, it has 6 O at 2.06 to 2.30 Å, where Zr had 7 O at 2.04 to 2.27 Å (of which 1 O is now 3.15 Å away), and one O atom has moved 0.9 Å away from the defect's site, and two O have formed a bond of 1.50 Å. At a charge of −2, it has 7 O at 2.26 to 2.52 Å, where Zr had 7 O at 2.04 to 2.27 Å.", "At a charge of −2 the defect can capture a hole from the valence-band top, which frees 2.82 eV. The atoms then move, by 1.5 amu^½ Å in mass-weighted distance, and give 0.82 eV to phonons, so the emission peaks at 2.00 eV. Of that relaxation, 0.29 eV is the correction for the cell's size, mostly for the ions' polarisation beyond it. The motion and its forces are only those within the cell. By the forces that set off that motion, the phonons' mean energy is 62 meV, and so the Huang–Rhys factor is 13. That makes the band 0.53 eV wide at half its height in the cold, and 0.58 eV at 300 K. The two states' parabolas cross 1.2 eV up, which is the classical barrier to capture without light. Any error in HSE06's gap passes into these energies. This capture is at the level (−1/−2), 2.82 eV above the valence-band top and 2.68 eV below the conduction-band bottom. That isn't among the levels above, since the state at a charge of −1 misses being stable by 0.13 eV where it comes nearest. In that state, with one unpaired electron and 48% of the atoms' spin on one Pb and one O, it has 7 O at 2.19 to 2.46 Å, where Zr had 7 O at 2.04 to 2.27 Å. Stiff modes rule the phonons' mean energy, so the Huang–Rhys factor is a lower bound. The hole is taken from its band's edge, though by this method it first traps itself in this crystal, by 0.52 eV, which would lower the zero-phonon line by as much. In our tests of an earlier version of this method in GaN, emission peaks were 0.15 to 0.9 eV too low, or 4 to 26% of its gap.", "At a charge of +2, but for the move of the valence-band top to HSE06's, holes are bound hardly more deeply than in the perfect crystal, if at all, and may lie on the host. So that charge isn't counted. Whether a charge more positive than 0 is stable isn't known, since that turns on an energy that this method can't give.", "These numbers aren't settled, and are only for information. With the Fermi level at the valence-band top, the formation energy came out at −0.34 eV at a charge of +2 and 0.53 eV at +1. Counted from the valence-band top, the runs put the level (+2/0) at 0.69 eV.", "O₂ is taken as no richer than at 1000 K and 1 bar, and all else is at 0 K. With the Fermi level less than 2.02 eV below the conduction-band bottom its energy is below zero, so it would form until it had pushed the Fermi level back.", "HSE06 often makes so wide a gap too narrow, by a few tenths of an eV or, in the widest, by over 2 eV, so levels may lie further from one edge or both than is given, and one just inside the true gap may be missed. The edges' error also passes into the formation energies of charged states, and of those with a shallow or localised carrier.", "The chemical potentials rest on energies at 0 K in r²SCAN, by our DFT code, of the elements, the host and any competing phases, each relaxed within its symmetry and searched for lower magnetic states in small cells. Those phases were picked from lists of known and predicted crystals by earlier calculations and learned potentials' estimates, so one may have been missed. Unmeasured cells that seem to be only the host with a little of the guest weren't counted.", "Between the charges +2 and 0 this Pb's Bader charge changes by only 0.03 e, so the carriers that make that difference probably lie mostly on the host's atoms."], "on HSE06": ["Our DFT code then relaxed the perfect cell and six of the defect's structures in HSE06, on the same lattice. The perfect cell's atoms moved by up to 0.02 Å, which gained 0.05 eV, and the defect's structures were given the same moves beforehand. The valence-band top and the gap of 5.53 eV are HSE06's by our DFT code for the crystal's own cell, whose atoms were relaxed likewise, but on a k-mesh and with its symmetry kept. That widened the gap by 0.03 eV.", "The study in r²SCAN has these doubts. At a charge of +2, but for the move of the valence-band top to HSE06's, holes are bound hardly more deeply than in the perfect crystal, if at all, and may lie on the host. So that charge isn't counted. Whether a charge more positive than 0 is stable isn't known, since that turns on an energy that this method can't give. The hybrid started only from its structures, so a level beside a charge of +2 isn't settled here either.", "At each structure's end our DFT code searched for a lower electronic state, with the net spin free. The atoms were held in that search, so it can miss a state that is lower only once they have moved. For the states that count it found none more than 0.03 eV lower.", "With r²SCAN, VASP also relaxed the states that are stable or nearly so in a larger supercell, of 192 atoms whose images lie 14.4 Å apart, and corrected them likewise. That changed their energies by −0.03 eV at +2, +0.02 eV at +1, −0.01 eV at 0, −0.03 eV at −1 and −0.08 eV at −2. HSE06 wasn't run in that cell, and its energies at those charges are given the same changes. Any other charge takes the change of the nearest one that was repeated without a trapped carrier. Where its own hole is spread and not trapped, that state takes the change of the one without it.", "As the Fermi level rises through the gap, the defect's charge seems to go from +2 to 0, then −2. (+2/0) isn't settled, and came out 0.87 eV above the valence-band top and 4.66 eV below the conduction-band bottom. It takes more than one electron at once (negative U), and there the charge +1 lies 0.49 eV higher. (0/−2) lies 2.94 eV above the valence-band top and 2.59 eV below the conduction-band bottom. It takes more than one electron at once (negative U), and there the charge −1 lies 0.20 eV higher.", "Counting from the valence-band top, the study from r²SCAN's energies, in HSE06's gap of 5.50 eV on r²SCAN's structure, has (+2/0) at 0.69 eV; (0/−2) at 2.95 eV. Not all of that study's levels are settled.", "At a charge of 0, it has 7 O at 2.09 to 2.40 Å, where Zr had 7 O at 2.04 to 2.29 Å. At a charge of +2, it has 6 O at 2.06 to 2.30 Å, where Zr had 7 O at 2.04 to 2.29 Å (of which 1 O is now 3.21 Å away), and one O atom has moved 1.0 Å away from the defect's site, and two O have formed a bond of 1.47 Å. At a charge of −2, it has 7 O at 2.26 to 2.55 Å, where Zr had 7 O at 2.04 to 2.29 Å.", "The defect's own relaxation in HSE06 gained 0.05 eV at +2, 0.03 eV at +1, 0.01 eV at 0, 0.01 eV at −1 and 0.02 eV at −2.", "The following capture's numbers are only for information, and aren't settled, since one of its two states isn't counted as stable. At a charge of −1 the defect can capture an electron from the conduction-band bottom, which frees 2.79 eV. The atoms then move, by 1.7 amu^½ Å in mass-weighted distance, and give 1.02 eV to phonons, so the emission peaks at 1.77 eV. Of that relaxation, 0.29 eV is the correction for the cell's size, mostly for the ions' polarisation beyond it. The motion and its forces are only those within the cell. By the forces that set off that motion, the phonons' mean energy is 69 meV, and so the Huang–Rhys factor is 15. That makes the band 0.63 eV wide at half its height in the cold, and 0.67 eV at 300 K. The two states' parabolas cross 0.77 eV up, which is the classical barrier to capture without light. Any error in HSE06's gap passes into these energies. This capture is at the level (−1/−2), 2.74 eV above the valence-band top and 2.79 eV below the conduction-band bottom. That isn't among the levels above, since the state at a charge of −1 misses being stable by 0.20 eV where it comes nearest. In that state, with one unpaired electron and 46% of the atoms' spin on one Pb and one O, it has 7 O at 2.16 to 2.49 Å, where Zr had 7 O at 2.04 to 2.29 Å.", "HSE06 often makes so wide a gap too narrow, by a few tenths of an eV or, in the widest, by over 2 eV, so levels may lie further from one edge or both than is given, and one just inside the true gap may be missed.", "At a charge of +2, some of the holes are in a bond between the host's own O atoms. In HSE06 the lowest such bond that we found in the perfect crystal, calculated likewise, has its own level (+2/0) 0.73 eV above the valence-band top."], "on DD-RSH-CAM": ["Our DFT code then relaxed the perfect cell and six of the defect's structures in DD-RSH-CAM, on the same lattice. The perfect cell's atoms moved by up to 0.06 Å, which gained 0.20 eV, and the defect's structures were given the same moves beforehand. The valence-band top and the gap of 6.48 eV are DD-RSH-CAM's by our DFT code for the crystal's own cell, whose atoms were relaxed likewise, but on a k-mesh and with its symmetry kept. That widened the gap by 0.08 eV. DD-RSH-CAM's share of exact exchange falls from 100% at short range to 20% at long range, which is the inverse of the crystal's electronic permittivity, and is half way between at 0.3 Å. Where a band edge is made of d levels whose shell isn't full, DD-RSH-CAM's gap can be far too wide: by 1 to 3 eV in the monoxides from MnO to NiO (Liu et al., 2020, J. Phys.: Condens. Matter 32, 015502). In our tests it is 0.7 eV too wide in TiO₂, whose shell is empty, and in LiCoO₂, whose cobalt has no moment, it is 6.5 eV where HSE06 gives 4.2.", "The study in r²SCAN has these doubts. At a charge of +2, but for the move of the valence-band top to HSE06's, holes are bound hardly more deeply than in the perfect crystal, if at all, and may lie on the host. So that charge isn't counted. Whether a charge more positive than 0 is stable isn't known, since that turns on an energy that this method can't give. The hybrid started only from its structures, so a level beside a charge of +2 isn't settled here either.", "At each structure's end our DFT code searched for a lower electronic state, with the net spin free. The atoms were held in that search, so it can miss a state that is lower only once they have moved. For the states that count it found none more than 0.03 eV lower.", "With r²SCAN, VASP also relaxed the states that are stable or nearly so in a larger supercell, of 192 atoms whose images lie 14.4 Å apart, and corrected them likewise. That changed their energies by −0.03 eV at +2, +0.02 eV at +1, −0.01 eV at 0, −0.03 eV at −1 and −0.08 eV at −2. DD-RSH-CAM wasn't run in that cell, and its energies at those charges are given the same changes. Any other charge takes the change of the nearest one that was repeated without a trapped carrier. Where its own hole is spread and not trapped, that state takes the change of the one without it.", "As the Fermi level rises through the gap, the defect's charge seems to go from +2 to 0, then −2. (+2/0) isn't settled, and came out 1.54 eV above the valence-band top and 4.94 eV below the conduction-band bottom. It takes more than one electron at once (negative U), and there the charge +1 lies 0.36 eV higher. (0/−2) lies 3.58 eV above the valence-band top and 2.90 eV below the conduction-band bottom. It takes more than one electron at once (negative U), and there the charge −1 lies 0.23 eV higher.", "Counting from the valence-band top, the study from r²SCAN's energies, in HSE06's gap of 5.5 eV, has (+2/0) at 0.69 eV; (0/−2) at 2.95 eV. That puts (+2/0) 4.81 eV and (0/−2) 2.55 eV below HSE06's conduction-band bottom. Not all of that study's levels are settled.", "At a charge of 0, it has 7 O at 2.07 to 2.46 Å, where Zr had 7 O at 2.03 to 2.33 Å. At a charge of +2, it has 6 O at 2.06 to 2.32 Å, where Zr had 7 O at 2.03 to 2.33 Å (of which 1 O is now 3.25 Å away), and one O atom has moved 1.0 Å away from the defect's site, and two O have formed a bond of 1.45 Å. At a charge of −2, it has 7 O at 2.26 to 2.58 Å, where Zr had 7 O at 2.03 to 2.33 Å.", "The defect's own relaxation in DD-RSH-CAM gained 0.09 eV at +2, 0.08 eV at +1, 0.02 eV at 0, 0.02 eV at −1 and 0.05 eV at −2.", "The following capture's numbers are only for information, and aren't settled, since one of its two states isn't counted as stable. At a charge of −2 the defect can capture a hole from the valence-band top, which frees 3.35 eV. The atoms then move, by 1.8 amu^½ Å in mass-weighted distance, and give 1.06 eV to phonons, so the emission peaks at 2.29 eV. Of that relaxation, 0.30 eV is the correction for the cell's size, mostly for the ions' polarisation beyond it. The motion and its forces are only those within the cell. By the forces that set off that motion, the phonons' mean energy is 64 meV, and so the Huang–Rhys factor is 17. That makes the band 0.61 eV wide at half its height in the cold, and 0.66 eV at 300 K. The two states' parabolas cross 1.2 eV up, which is the classical barrier to capture without light. Any error in DD-RSH-CAM's gap passes into these energies. This capture is at the level (−1/−2), 3.35 eV above the valence-band top and 3.13 eV below the conduction-band bottom. That isn't among the levels above, since the state at a charge of −1 misses being stable by 0.23 eV where it comes nearest. In that state, with one unpaired electron and 48% of the atoms' spin on one Pb and one O, it has 7 O at 2.16 to 2.53 Å, where Zr had 7 O at 2.03 to 2.33 Å.", "At a charge of +2, some of the holes are in a bond between the host's own O atoms. In DD-RSH-CAM the lowest such bond that we found in the perfect crystal, calculated likewise, has its own level (+2/0) 1.41 eV above the valence-band top."]}, "run_times": ["HSE06 single point, with a search for lower states, in our DFT code, 2 runs (96 atoms): 216 to 512 s each on 8 vCPUs (AMD EPYC).", "HSE06 relaxation, with a search for lower states, in our DFT code (96 atoms): 405 s on 8 vCPUs (AMD EPYC).", "HSE06 band edges of the host in our DFT code (12 atoms): 16 s on 16 vCPUs (AMD EPYC).", "HSE06 relaxation of the host's own cell in our DFT code (12 atoms): 37 s on 8 vCPUs (AMD EPYC).", "HSE06 band edges of the host in our DFT code (12 atoms): 73 s on 8 vCPUs (Intel Xeon).", "HSE06 relaxation, with a search for lower states, in our DFT code, 6 runs (96 atoms): 18 to 38 s each on one H200.", "DD-RSH-CAM single point, with a search for lower states, in our DFT code, 2 runs (96 atoms): 825 to 890 s each on 8 vCPUs (AMD EPYC).", "DD-RSH-CAM relaxation, with a search for lower states, in our DFT code, 2 runs (96 atoms): 855 to 1,377 s each on 8 vCPUs (AMD EPYC, Intel Xeon).", "DD-RSH-CAM band edges of the host in our DFT code (12 atoms): 26 s on 16 vCPUs (AMD EPYC).", "DD-RSH-CAM relaxation of the host's own cell in our DFT code (12 atoms): 79 s on 8 vCPUs (AMD EPYC).", "DD-RSH-CAM band edges of the host in our DFT code (12 atoms): 36 s on 8 vCPUs (AMD EPYC).", "DD-RSH-CAM relaxation, with a search for lower states, in our DFT code, 5 runs (96 atoms): 31 to 54 s each on one H200.", "HSE06 single point of a reference in our DFT code, 2 runs (1 to 2 atoms): 18 to 41 s each on 8 vCPUs (AMD EPYC).", "r²SCAN single point, with a search for lower states, in our DFT code, 4 runs (96 atoms): 54 to 106 s each on 8 vCPUs (AMD EPYC).", "r²SCAN single point of a reference in our DFT code, 2 runs (1 to 2 atoms): 4 to 8 s each on 8 vCPUs (AMD EPYC).", "G₀W₀ of the host in our DFT code (12 atoms): 18 s on 16 vCPUs (AMD EPYC).", "G₀W₀ of a doped supercell in our DFT code, 2 runs (96 atoms): 102 to 104 s each on 16 vCPUs (AMD EPYC)."]}